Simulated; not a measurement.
{"formula": "TaAt4", "space_group": "C2/m", "property": "relaxed structure and formation energy", "method": {"name": "r²SCAN+rVV10", "program": "our DFT code", "known_error": "On crystals of molecules or chains in our tests, it missed measured formation enthalpies by 0.07 eV per atom and volumes by 3% on average."}, "notes": ["A learned potential took the relaxation's first steps, and DFT finished it. No distortion of lower symmetry was looked for, except any that an order of spins or orbitals brings, so the crystal may be unstable against one.", "The values with spin–orbit coupling rest on a further run, with no atom moved. All the others leave it out. In our tests on six compounds, our DFT code and VASP differed by 0.01 eV per atom on average in the coupling's effect on the formation energy. The states at the Fermi level that it has with the coupling are averaged over about 0.1 eV.", "The hull is built from a list of measured and predicted phases of these elements, in the same method. Most of those were relaxed by a learned potential and then loosely by DFT, which in a few left the potential's cell as it was.", "A label such as At1 counts that element's sites, in the structure's order.", "Nearly all the compounds of At from which the hull is built are copies of like elements' compounds, so a missing competing phase is likelier than usual.", "Spin–orbit coupling, left out unless a result names it, is strong in At. In our r²SCAN tests it raised four astatides' formation energies by 0.2 eV per At atom, lowered KAtF₄'s by as much, and narrowed the astatides' gaps by up to 0.9 eV.", "Astatine has no stable isotope, so this crystal is radioactive.", "With spin–orbit coupling a gap in r²SCAN+rVV10 is usually too narrow, so it needn't be nearer the real one than the gap without."], "caution": "Some of these results are doubtful; see the notes after them.", "values": {"formation_energy_eV_per_atom": -0.242, "energy_above_hull_meV_per_atom": 26, "band_gap_eV": 0.32, "gap_is_direct": false, "least_direct_gap_eV": 0.35, "density_g_per_cm3": 8.7, "volume_Å3_per_atom": 38.95, "magnetic_order": "none", "formation_energy_with_spin_orbit_eV_per_atom": -0.135, "band_gap_with_spin_orbit_eV": 0.0, "states_at_fermi_level_with_spin_orbit_per_eV_per_atom": 0.25, "dimensions_of_bonding": 1, "is_polar": false, "nearest_neighbours_Å": {"Ta–At": 2.81}, "neighbours": {"Ta": "6 At (2 at 2.81, 2 at 2.83 and 2 at 3.03 Å) and 1 Ta at 3.26 Å [TaAt₆ octahedron, angles 81 to 110°]", "At1": "2 Ta at 2.83 Å (70° apart)", "At2": "2 Ta at 3.03 Å (99° apart)", "At3": "1 Ta at 2.81 Å"}, "lowest_mixture_of_other_formulas": [{"formula": "TaAt5", "space_group": "Pnma", "share_of_atoms": 0.75, "formation_energy_eV_per_atom": -0.26, "structure_is_by_analogy": true}, {"formula": "Ta3At7", "space_group": "Cmce", "share_of_atoms": 0.25, "formation_energy_eV_per_atom": -0.292, "structure_is_by_analogy": true}], "energy_above_that_mixture_meV_per_atom": 26}, "structure": {"cell": {"a": 13.665, "b": 7.881, "c": 9.636, "beta": 131.35}, "sites": [["Ta", "4g", 0, 0.2071, 0], ["At", "4i", 0.2238, 0, 0.1776], ["At", "4i", 0.3108, 0, 0.8476], ["At", "8j", 0.0367, 0.2439, 0.3214]], "relaxed_in": "r²SCAN+rVV10", "before_relaxation": {"source": "a guess, made by putting other elements into another crystal's structure, with its cell estimated from like compounds, by learned potentials and a fit to DFT's volumes", "space_group": "C2/m", "cell": {"a": 14.285, "b": 7.779, "c": 10.081, "beta": 131.84}, "sites": [["Ta", "4g", 0, 0.2098, 0], ["At", "4i", 0.2184, 0, 0.1929], ["At", "4i", 0.3118, 0, 0.8342], ["At", "8j", 0.0175, 0.2434, 0.2942]]}}, "notes_on_the_results": {"notes": ["With a gap as narrow as this crystal's, r²SCAN+rVV10 can put the wrong valley lowest, as it does in Ge.", "The strongest bonds, judged by their lengths, form chains, and the shortest contact between those is At–At at 4.06 Å.", "The formation energy is relative to bcc Ta and solid At₂ (a calculated form, as the solid has never been made).", "Another structure of this formula, one built by analogy with a form of TaI₄, in space group P-1, lies 12 meV per atom below the crystal. That structure has a formation energy of −0.254 eV per atom and 41.2 Å³ per atom, and is listed with 20 atoms in its primitive cell. On its own mesh of k-points, that structure's gap is 0.5 eV in r²SCAN+rVV10 (a full calculation, which looks between those k-points, may find it up to 1 eV narrower, or closed).", "No moments survive from a start with parallel spins.", "The band gap is indirect, from a point near k = (0.19, 0, −0.33) to Γ. At their nearest, the two edges' k-points lie 0.23 Å⁻¹ apart. The least direct gap lies at a point near k = (0.09, 0, −0.09). Here k is in the reciprocal axes of the conventional cell.", "With spin–orbit coupling it has no gap, as the valence and conduction bands overlap by at least 0.03 eV.", "In r²SCAN+rVV10, a gap as narrow as this crystal's is often half the real one, or less."]}, "run_times": {"relaxation_and_ground_state": ["The learned potential PET-MAD, first guess at the structure, which DFT may not use (10 atoms): 18 s on 4 vCPUs (AMD EPYC).", "Our DFT code, r²SCAN+rVV10 single point, 4 runs (10 atoms): from 32 s (32 k-points, light settings) to 2.5 min (3×3×3 k-mesh, spin-polarised) on 4 vCPUs (Intel Xeon), summing to 5.0 min.", "Our DFT code, r²SCAN+rVV10 single point (10 atoms, 128 k-points): 23 s on 16 vCPUs (Intel Xeon).", "Our DFT code, r²SCAN+rVV10 relaxation, unconverged (10 atoms, 45 k-points, 31 steps): 5.9 min on 16 vCPUs (Intel Xeon).", "Our DFT code, r²SCAN+rVV10 relaxation, 2 runs (10 atoms): 49 s (96 k-points, 2 steps) and 72 s (45 k-points, 4 steps) on 16 vCPUs (Intel Xeon).", "Our DFT code, r²SCAN+rVV10 single point with band energies, 4 runs (10 atoms, 72 k-points): from 15 s (bands at 11 k-points) to 26 s (bands at 116 k-points) on 16 vCPUs (Intel Xeon), summing to 77 s.", "Our DFT code, r²SCAN+rVV10+SOC single point with band energies (10 atoms, 32 k-points, bands at 12 k-points): 50 s on 16 vCPUs (AMD EPYC).", "Our DFT code, r²SCAN+rVV10+SOC single point with density of states (10 atoms, 45 k-points, 360-point k-mesh for the density of states): 8.8 min on 16 vCPUs (Intel Xeon).", "Together these used 5.5 vCPU-hours."]}}